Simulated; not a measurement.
{"what": "One Ar atom of 50 eV hits bare amorphous InGaZnO₄, along the normal, as an ion from a plasma would", "aimed_at": "point 2 of an evenly scattered sequence", "series": "Other records change one of the energy, the projectile, the angle, the aim and the surface.", "method": "Born–Oppenheimer dynamics on r²SCAN forces from plane-wave PAW DFT in VASP, at a cutoff of 400 eV, with the PAW files O_GW_new, Zn_GW, In_d_GW, Ga_d_GW, H_GW and Ar_GW, the Γ point, Gaussian smearing of 0.08 eV and no dipole correction. Our script moved the atoms by velocity Verlet, with a varying time step. The slab was relaxed in r²SCAN, to forces of 0.04 eV/Å, and starts at rest, with no thermal or zero-point motion. The Ar arrives as a neutral atom with 50 eV far from the surface, and stands for an ion that has been neutralised on its way in. The atoms at the slab's back are on weak springs, with friction and a mass of at least 16 daltons, so that they take up the shock as a deep solid would. Atoms over 6.1 Å to the side of the first contact have a weaker friction, which takes up what would have spread sideways, unless the projectile has touched them or they're off their sites. Spin-polarised states are tried as atoms come loose. They're also tried every 70 steps while a bond is broken. From 151 fs on, up to 32 more trials come every four steps while a recoil of B, C, N, O, S, Se, Mo or W that has been torn from its bonds has no moment, or has come back with a high spin (when a lower one is tried), and up to 20 of them every ten steps while a bond is broken and there's no spin. A torn recoil counts as loose. If a trial's state is lower, and the atom or group that gains the moment is loose, that gets the difference back as motion, having been pulled back by too high a state. Otherwise the difference is lost. Whatever comes clear of the slab is taken out of the cell, and its energy is corrected for the rest of its way by calculating it and the slab apart. The run ends 60 fs after the last atom had 1 eV or was on its way out, or at a limit of time or steps. It goes on for up to 510 fs after the hardest collision while a halogen, or a projectile heavier than He, is driven in and most of the energy is potential, since it may then rebound. If a bond has changed, an atom other than H is over 2 Å from its place, or the slab has gained or lost an atom, it's then relaxed with its back held, which is a sudden quench. But this flight was stopped early, at 260 fs, and wasn't relaxed, so its greatest and closest values are those up to then. Any fall to another spin state that VASP made by itself, between trials, counts in the total's error.", "surface": "The slab was cut from a glass that the learned potential PET-MAD-S 1.6 quenched from the melt, and that r²SCAN+rVV10 relaxed to zero stress. Its lower part is held, and carries three split water molecules. That potential placed the water, and annealed the slab, and r²SCAN+rVV10 then chose among several forms. This is one patch of 1.2 nm² of one glass, whose sites differ from each other and from other patches'. For this impact it was repeated sideways, to 2 times the area. The cell is Ga₂₄In₂₄Zn₂₄O₁₀₂H₁₂, over 233 Å², and 11.4 Å thick. Here only 40 atoms count as its back, and the rest are free.", "known_errors": "This is one trajectory, and no yield or mean. The first collision changes smoothly with the aim and the energy, but what leaves and what damage stays can change wholly with a shift of a few tenths of an Å, as a real surface's vibrations would bring. The surface is undamaged, where one under a plasma is soon disordered. The electrons stay in their ground state, so an ion's neutralisation energy and any heating of the electrons are left out. Along the part of its path that lies no more than 1 Å outside the slab, Lindhard and Scharff's formula puts the projectile's loss to them at 5.6 eV (11% of its energy), which is only a rough guide for so slow an atom. The usual cells' sizes and frictions were tested with the learned potential NEP89 and a ZBL repulsion, on 780 impacts of Ar at 25 to 75 eV on 13 surfaces, against cells of about 800 to 1,500 atoms, which for the amorphous ones were wider but no deeper. The projectile's fate was the same in 97%, and the energy that it kept differed by a mean 0.4% of the impact's. Where either cell lost an atom off its top, both lost as many in about 70%. The counts of broken bonds differed by 28% of their mean. This sort of impact hasn't been checked against measurements.", "doubts": ["Some of these results are doubtful; see the notes after them."], "depths": "Depths count down from the host's top, which is the highest atom of its own elements in the slab at rest, outside any loose molecule, and are negative above that. Bonds are judged by distance.", "first_atoms_near_the_line_of_flight_in_r²SCAN": [{"atom": "Ga", "depth_Å": 1.89, "off_the_line_by_Å": 1.57, "bonded_to": "4 O", "its_shortest_bond_Å": 1.83, "Bader_charge_e": 1.82}, {"atom": "O", "depth_Å": 2.21, "off_the_line_by_Å": 1.76, "bonded_to": "1 Ga, 1 In and 1 Zn", "its_shortest_bond_Å": 1.84, "Bader_charge_e": -1.24}, {"atom": "O", "depth_Å": 3.2, "off_the_line_by_Å": 1.53, "bonded_to": "2 Ga and 1 Zn", "its_shortest_bond_Å": 1.87, "Bader_charge_e": -1.27}, {"atom": "O", "depth_Å": 5.46, "off_the_line_by_Å": 1.33, "bonded_to": "3 In", "its_shortest_bond_Å": 2.01, "Bader_charge_e": -1.26}], "outcome_in_r²SCAN": "The Ar hasn't left by the end, when it's 7.1 Å beneath the host's top, with 0.2 eV of kinetic energy. It's going down, with 0.1 eV along the normal. Nothing leaves within 260 fs. The computing time ran out before the impact was over, so the slab wasn't relaxed.", "the_trajectory_in_r²SCAN": {"fs": 260, "steps": 151, "the_projectile's_greatest_depth_Å": 7.47, "its_closest_approaches_Å": {"Ga": 1.59, "H": 2.61, "In": 2.25, "O": 1.61, "Zn": 2.34}, "falls_to_a_lower_electronic_state": ["0.53 eV at 154 fs"], "greatest_kinetic_energy_of_one_of_the_slab's_atoms_eV": {"O": {"in_the_trajectory": 8.92, "from_a_head-on_collision_of_two_free_atoms": 40.84}, "In": {"in_the_trajectory": 2.43, "from_a_head-on_collision_of_two_free_atoms": 38.3}, "Ga": {"in_the_trajectory": 7.4, "from_a_head-on_collision_of_two_free_atoms": 46.31}, "Zn": {"in_the_trajectory": 0.56, "from_a_head-on_collision_of_two_free_atoms": 47.08}}, "where_the_energy_is_at_the_end_eV": {"the_motion_of_all_that_left": 0.0, "the_motion_of_all_that_stayed": 12.05, "potential_energy": 25.31, "taken_up_by_friction": 11.86, "lost_in_changes_of_electronic_state": 0.53, "lost_by_the_total's_error": 0.23}, "some_steps": {"columns": ["fs", "the projectile's depth, Å", "its kinetic energy, eV", "its nearest atom, Å", "the slab's kinetic energy, eV", "the potential energy, eV"], "rows": [[0.8, -1.72, 50.02, "O 3.35", 0.0, -0.02], [5.0, -1.07, 49.99, "O 2.98", 0.0, -0.01], [9.2, -0.42, 49.85, "O 2.72", 0.0, 0.12], [13.4, 0.23, 49.2, "Ga 2.29", 0.01, 0.74], [17.7, 0.88, 46.46, "Ga 1.89", 0.09, 3.37], [22.1, 1.52, 41.61, "Ga 1.73", 0.85, 7.46], [26.7, 2.14, 40.72, "Ga 1.93", 2.47, 6.67], [31.3, 2.74, 40.68, "O 2.05", 3.12, 6.03], [50.8, 5.12, 30.04, "O 1.78", 6.82, 12.88], [69.2, 6.93, 14.91, "Ga 1.80", 16.83, 17.88], [74.3, 7.26, 5.94, "Ga 1.59", 19.57, 24.17], [99.5, 7.31, 2.26, "O 2.21", 20.98, 23.46], [253.9, 7.04, 0.19, "O 2.66", 11.95, 25.51]]}}, "the_hardest_collision": {"about": "The step with the greatest force on the projectile, before anything had left. Its potential energy counts from the slab at rest and the projectile far away, and is a single point in each method on r²SCAN's structures.", "fs": 74.3, "depth_Å": 7.26, "nearest_atom": "Ga", "distance_Å": 1.59, "r²SCAN_force_eV_per_Å": 39.7, "the_projectile's_kinetic_energy_eV": 5.94, "potential_energy_eV": {"r²SCAN": 24.17, "r²SCAN+rVV10": 23.81, "PBEsol": 22.63, "RPBE": 24.57}, "the_methods'_spread": "1.94 eV, which is 4% of the impact's energy"}, "starting_structure": {"about": "36 atoms at and beneath the first contact, relaxed in r²SCAN. All places are in Cartesian Å, with x and y from the aim, and z from the host's top. The line of flight crosses x = y = 0 at z = 1.94.", "cell": [[-10.511, 10.751, 0.0], [-11.147, -10.751, 0.0], [0.0, 0.0, 25.4]], "r²SCAN_gap_on_these_k-points_eV": 2.0, "atoms": ["O 1.55 -2.06 -0.42", "O -1.63 4.05 -0.99", "In -3.59 3.89 -1.18", "Ga 2.72 -3.12 -1.34", "O -3.34 -1.21 -1.79", "Ga 1.17 -1.05 -1.89", "Zn 3.49 0.93 -2.03", "O 3.87 2.77 -2.03", "O 1.61 0.71 -2.21", "O -4.17 2.31 -2.40", "Ga 2.76 4.21 -2.41", "Zn -3.93 0.48 -2.44", "O 1.01 3.72 -2.57", "Ga -0.85 4.08 -2.59", "O 4.83 -0.34 -2.61", "O 2.48 -2.10 -2.88", "Zn -1.98 -1.49 -3.12", "O -0.08 -1.53 -3.20", "O -1.18 2.49 -3.59", "In 0.86 1.99 -3.80", "O -2.99 0.33 -4.20", "O 1.30 -4.28 -4.25", "Ga 1.25 -2.42 -4.32", "Ga 4.36 -0.68 -4.41", "O -2.64 -2.64 -4.57", "Ga -2.61 2.09 -4.69", "O 4.48 1.12 -4.96", "O 2.97 -1.65 -5.27", "O 1.00 0.87 -5.46", "Zn -3.44 -0.96 -5.52", "O 0.93 3.63 -5.54", "O 0.43 -2.19 -6.06", "Zn -1.49 -2.79 -6.11", "O -1.88 1.79 -6.38", "In 1.82 -0.60 -6.68", "In 0.09 2.25 -6.89"]}, "notes_on_the_results": {"doubts": ["The run reached its limit of computing time at 260 fs, while an atom was still fast or loose or might rebound, so more might yet have happened.", "The projectile was still inside the slab, and might yet have gone deeper."]}, "run_times": ["r²SCAN relaxation in VASP, 2 runs (186 atoms): 4,363 to 9,011 s each on 32 vCPUs (AMD EPYC).", "single points of a free atom or molecule in VASP, in several spin states (r²SCAN) (1 atoms): 32 s on 16 vCPUs (AMD EPYC).", "a leg of a r²SCAN trajectory in VASP, 13 runs (187 atoms): 7,321 to 32,679 s each on 32 vCPUs (AMD EPYC, Intel Xeon).", "single points in VASP (r²SCAN, r²SCAN+rVV10, PBEsol, RPBE), 2 runs (186 to 187 atoms): 1,738 to 2,206 s each on 32 vCPUs (AMD EPYC).", "single points of a free atom or molecule in VASP, in several spin states (r²SCAN, r²SCAN+rVV10, PBEsol, RPBE) (1 atoms): 54 s on 16 vCPUs (AMD EPYC).", "r²SCAN single point in VASP, with Bader's charges by critic2 (186 atoms): 1,355 s on 32 vCPUs (AMD EPYC)."]}